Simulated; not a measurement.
{"subject": "A step of wet etching: the Si–F bond of Si(OH)₃–F, attacked in water by H₃O⁺ (hydrolysis), with 4 further water molecules", "context": "The molecule can be a dissolved product of etching. The etchant is met in acid baths. Clusters and etchants are crossed systematically, so this needn't be a workable etch, and one step's rate isn't a film's etch rate.", "cluster_smiles": "O[Si:1](O)(O)[F:2]", "etchant_smiles": "[OH3+:3]", "numbered_atoms": "1 is the centre, 2 leaves it, and 3 or an atom like it attacks. Protons on N, O, S and halogens are free to move, so the names are of the starting forms.", "total_charge": 1, "method": {"search": "A learned potential (OrbMol-v2), with a correction for the solvent that we fitted to DFT, searched at random for the complexes, intermediates and saddles, with protons passing directly or by way of the other molecules. It kept only paths on which the named etchant breaks the named bond, though a water may bind the centre too, and which leave the cluster's other bonds whole. So an attack by another of the molecules, on another bond or on a capping group may be faster. Most of that search ran on a quicker network that we taught to copy the potential, which then refined the lowest. All structures are closed shells, so no path by way of radicals, or of the solid's own electrons and holes, was searched.", "structures_and_vibrations": "B3LYP-D4 in PySCF, in a C-PCM continuum of water with SMD's radii (but at least 2 Å for metals), then converged the lowest candidates, followed each saddle downhill to both its ends by relaxations in short steps, and gave the vibrations, by differences of its forces. Its basis is def2-SVP on H to F, and def2-TZVP on heavier atoms without the main groups' f functions, with diffuse functions on N, chalcogens and halogens. Every structure, vibration and energy here is from DFT or beyond. ", "energies": "Final energies are single points by PySCF, in the def2-TZVPD basis with density fitting, in SMD's continuum of water at 25 °C, with SMD18's radii for Br and I and at least 2 Å for each metal. Elements past Kr have def2's scalar-relativistic core potentials, and there is no other relativity, no spin–orbit coupling and no counterpoise correction. The second continuum is C-PCM, with 1.2 times the van der Waals radii (1.32 Å for H, and at least 2.4 Å for metals) and no surface tensions. The values in a vacuum are on the same structures. There most ions with two or more negative charges don't bind their last electrons, which only the basis holds in. CCSD(T) is a composite estimate of its basis limit in a vacuum, with ωB97M-V's solvation energy added: Hartree–Fock in quadruple zeta, MP2's correlation extrapolated from triple and quadruple zeta (both by PySCF), and Psi4's DLPNO-CCSD(T) less its local MP2 in triple zeta, with its normal cut-offs, but for a tight one on pairs and looser ones on triples. The bases are jun-cc-pV(n+d)Z for H, B to F and Al to Cl, cc-pwCVnZ for the d block, and aug-cc-pwCVnZ less its highest diffuse shell for the heavier p block, with core potentials from Cu on. The d block's outer cores and the heavier p block's d shells are correlated, and other cores are frozen. On 14 small reactions of ours, the local approximation was 0.014 eV (0.6% of their mean size) from canonical CCSD(T) on average, and at most 0.04 eV (3%), and bound every complex a little too weakly.", "charges_and_bond_orders": "Charges, Wiberg's bond orders (both in intrinsic atomic orbitals) and frontier levels are ωB97M-V's in SMD. Atoms are numbered by their lines in that point's own structure, and angles are in degrees.", "free_energies": "A free energy adds to each method's energy the zero-point and thermal terms of a rigid rotor and harmonic oscillator, with Grimme's free-rotor entropy for soft modes, at 1 mol/L. Each state is the lowest arrangement that was found for it, with no symmetry number or entropy of conformers, so values are for one bond. Changes of conformer and of hydrogen bonds, the moves of protons away from an intermediate's centre or within the reactants' and products' complexes, and a metal's uptake of water are all taken to be fast.", "barriers_and_rates": "The barrier is the largest rise in free energy along the path, from the separate reactants, their complex, or any intermediate that is reached before that rise's top. B3LYP-D4, with estimated thermal terms, judges which minima off the path are so reached. But where such a minimum seemed deep enough to raise the barrier, and its way in lay within about 30 kJ/mol of that top, ωB97M-V at 25 °C settles it for all methods. Every method's barrier is along the path that is lowest by ωB97M-V, which needn't be its own lowest. Rates are Eyring's, with no tunnelling or recrossing. The continuum is that of pure water at 25 °C at every temperature, which is a rough stand-in for a hot or concentrated bath, and its own entropy is counted in the energy. Bringing molecules together costs a gas's entropy here, so a barrier from the separate reactants probably grows too fast with temperature, by roughly 15 kJ/mol in 100 K, and these rates give no reliable activation energy."}, "known_errors": "These calculations missed their check against measurements, in every method. On 31 measured rates of molecules in water, ωB97M-V's barriers are 13 kJ/mol (17%) off on average, which is over a hundredfold in rate. It orders 49 of 53 clearly different pairs of molecules' rates rightly, but its differences are about as far off as the measured ones are large. Against 19 etch rates of Si, Ge and their compounds, each taken as one site's barrier, it's 27 kJ/mol (30%) off, and orders only 16 of 21 clear pairs rightly, so it doesn't predict selectivities. Its 22 activation energies are 30 kJ/mol (51%) too low on average. No molecule tested an oxidation, fluoride's attack on Si, or any bond of Si or Ge but Si–O, and nothing tested HfO₂, ZrO₂, a low-k film or any III–V compound but AlN. H₃O⁺ has to stay beside the bond, and one of its own few waters attacks, so its barrier is probably higher than in a bath. Water's own path also runs in such a bath, so a barrier above water's doesn't mean that this etchant slows the step. In our own tests, three new searches in place of the one, with an earlier and less thorough way of following them up, moved 102 barriers by 4 kJ/mol (6%) on average, 13 of them by over 10, and by at most 26. Converging and vibrating the structures again in a triple-zeta basis on every atom moved 21 smaller cases' barriers by 1.2 kJ/mol (1.4%) on average, and by at most 4. The forces leave out the grid's response. Adding it, on a finer grid, moved 34 structures' free energies by 0.3 kJ/mol on average (0.4% of a typical barrier), and by at most 3.", "separate_reactants": {"about": "The zero of every level is the cluster alone at 1 mol/L, and the etchant together with its waters at 1 mol/L, each in the continuum.", "cluster": {"centre": "Si2", "centre's_charge": 2.03, "centre's_neighbours": [{"atoms": "Si2–F5", "group": "F, which leaves", "length_ang": 1.612, "bond_order": 0.62, "charge": -0.59, "hydrogen_bonds_accepted": 0}, {"atoms": "Si2–O1", "group": "OH", "length_ang": 1.621, "bond_order": 0.77, "charge": -0.91, "hydrogen_bonds_accepted": 0, "angle_from_the_leaving_atom": 109}, {"atoms": "Si2–O3", "group": "OH", "length_ang": 1.624, "bond_order": 0.77, "charge": -0.92, "hydrogen_bonds_accepted": 0, "angle_from_the_leaving_atom": 107}, {"atoms": "Si2–O4", "group": "OH", "length_ang": 1.617, "bond_order": 0.77, "charge": -0.91, "hydrogen_bonds_accepted": 0, "angle_from_the_leaving_atom": 111}], "highest_filled_eV": -11.903, "lowest_empty_eV": 0.567}, "etchant_with_its_waters": {"molecules": "H₃O⁺ + 4 H₂O", "highest_filled_eV": -11.973}}, "mechanism": "associative: the centre takes a new group, and the bond breaks afterwards", "lowest_path_found": [{"point": "the reactants' complex", "molecules": "SiH₃O₃F + H₃O⁺ + 4 H₂O", "free_energy_at_25_C_kJ_per_mol": {"ωB97M-V": 19.6, "PBE0-D3(BJ)": 14.0, "r²SCAN-D4": 13.6, "LC-ωPBE-D3(BJ)": 21.2, "CCSD(T)": 22.9, "ωB97M-V in C-PCM": 26.3}, "energy_without_thermal_terms_by_ωB97M-V_kJ_per_mol": -48.5, "centre": "Si2", "centre's_charge": 2.0, "centre's_neighbours": [{"atoms": "Si2–F5", "group": "F, which leaves", "length_ang": 1.609, "bond_order": 0.62, "charge": -0.59, "hydrogen_bonds_accepted": 0}, {"atoms": "Si2–O1", "group": "OH", "length_ang": 1.621, "bond_order": 0.78, "charge": -0.93, "hydrogen_bonds_accepted": 0, "angle_from_the_leaving_atom": 106}, {"atoms": "Si2–O3", "group": "OH", "length_ang": 1.63, "bond_order": 0.75, "charge": -0.91, "hydrogen_bonds_accepted": 1, "angle_from_the_leaving_atom": 109}, {"atoms": "Si2–O4", "group": "OH", "length_ang": 1.619, "bond_order": 0.78, "charge": -0.93, "hydrogen_bonds_accepted": 0, "angle_from_the_leaving_atom": 104}]}, {"point": "saddle 1", "what": "Between the two ends of its descents, Si2–O7 forms.", "unstable_mode_per_cm": "89i", "that_mode_mostly_changes": ["Si2–O7"], "free_energy_at_25_C_kJ_per_mol": {"ωB97M-V": 46.8, "PBE0-D3(BJ)": 48.4, "r²SCAN-D4": 44.5, "LC-ωPBE-D3(BJ)": 51.3, "CCSD(T)": 51.5, "ωB97M-V in C-PCM": 49.9}, "energy_without_thermal_terms_by_ωB97M-V_kJ_per_mol": -13.6, "centre": "Si2", "centre's_charge": 2.0, "centre's_neighbours": [{"atoms": "Si2–F5", "group": "F, which leaves", "length_ang": 1.62, "bond_order": 0.61, "charge": -0.6, "hydrogen_bonds_accepted": 0}, {"atoms": "Si2–O1", "group": "OH", "length_ang": 1.646, "bond_order": 0.71, "charge": -0.87, "hydrogen_bonds_accepted": 1, "angle_from_the_leaving_atom": 103}, {"atoms": "Si2–O3", "group": "OH", "length_ang": 1.624, "bond_order": 0.78, "charge": -0.91, "hydrogen_bonds_accepted": 0, "angle_from_the_leaving_atom": 100}, {"atoms": "Si2–O4", "group": "OH", "length_ang": 1.637, "bond_order": 0.73, "charge": -0.88, "hydrogen_bonds_accepted": 1, "angle_from_the_leaving_atom": 105}, {"atoms": "Si2–O7", "group": "OH₂", "length_ang": 2.576, "bond_order": 0.12, "charge": -0.77, "hydrogen_bonds_accepted": 0, "angle_from_the_leaving_atom": 176}]}, {"point": "intermediate 1", "what": "an adduct", "molecules": "SiH₅O₄F + H₃O⁺ + 3 H₂O", "free_energy_at_25_C_kJ_per_mol": {"PBE0-D3(BJ)": 42.2, "r²SCAN-D4": 38.4, "LC-ωPBE-D3(BJ)": 42.3, "CCSD(T)": 47.7, "ωB97M-V in C-PCM": 49.5}, "energy_without_thermal_terms_by_ωB97M-V_kJ_per_mol": -32.3, "centre": "Si2", "centre's_charge": 1.94, "centre's_neighbours": [{"atoms": "Si2–F5", "group": "F, which leaves", "length_ang": 1.699, "bond_order": 0.52, "charge": -0.64, "hydrogen_bonds_accepted": 0}, {"atoms": "Si2–O1", "group": "OH₂", "length_ang": 1.875, "bond_order": 0.4, "charge": -0.7, "hydrogen_bonds_accepted": 0, "angle_from_the_leaving_atom": 180}, {"atoms": "Si2–O3", "group": "OH", "length_ang": 1.659, "bond_order": 0.72, "charge": -0.92, "hydrogen_bonds_accepted": 0, "angle_from_the_leaving_atom": 94}, {"atoms": "Si2–O4", "group": "OH", "length_ang": 1.659, "bond_order": 0.72, "charge": -0.92, "hydrogen_bonds_accepted": 0, "angle_from_the_leaving_atom": 94}, {"atoms": "Si2–O9", "group": "OH", "length_ang": 1.687, "bond_order": 0.65, "charge": -0.86, "hydrogen_bonds_accepted": 1, "angle_from_the_leaving_atom": 92}]}, {"point": "saddle 2", "what": "Between the two ends of its descents, Si2–F5 breaks, H14 moves from O4 to O6, H17 moves from O7 to F5 and H23 moves from O10 to O7.", "unstable_mode_per_cm": "201i", "that_mode_mostly_changes": ["Si2–F5", "F5–H17"], "free_energy_at_25_C_kJ_per_mol": {"ωB97M-V": 90.1, "PBE0-D3(BJ)": 87.3, "r²SCAN-D4": 79.3, "LC-ωPBE-D3(BJ)": 89.1, "CCSD(T)": 104.8, "ωB97M-V in C-PCM": 104.0}, "energy_without_thermal_terms_by_ωB97M-V_kJ_per_mol": 23.7, "centre": "Si2", "centre's_charge": 1.92, "centre's_neighbours": [{"atoms": "Si2–F5", "group": "F, which leaves", "length_ang": 2.248, "bond_order": 0.2, "charge": -0.63, "hydrogen_bonds_accepted": 1}, {"atoms": "Si2–O1", "group": "OH", "length_ang": 1.638, "bond_order": 0.76, "charge": -0.91, "hydrogen_bonds_accepted": 0, "angle_from_the_leaving_atom": 82}, {"atoms": "Si2–O3", "group": "OH", "length_ang": 1.641, "bond_order": 0.75, "charge": -0.91, "hydrogen_bonds_accepted": 0, "angle_from_the_leaving_atom": 82}, {"atoms": "Si2–O4", "group": "OH", "length_ang": 1.694, "bond_order": 0.61, "charge": -0.85, "hydrogen_bonds_accepted": 1, "angle_from_the_leaving_atom": 177}, {"atoms": "Si2–O8", "group": "OH", "length_ang": 1.661, "bond_order": 0.7, "charge": -0.88, "hydrogen_bonds_accepted": 1, "angle_from_the_leaving_atom": 81}], "other_changing_bonds": [{"atoms": "O4–H14", "length_ang": 1.497, "bond_order": 0.2}, {"atoms": "F5–H17", "length_ang": 1.283, "bond_order": 0.29}, {"atoms": "O6–H14", "length_ang": 1.044, "bond_order": 0.62}, {"atoms": "O7–H17", "length_ang": 1.098, "bond_order": 0.54}, {"atoms": "O7–H23", "length_ang": 1.036, "bond_order": 0.63}, {"atoms": "O10–H23", "length_ang": 1.517, "bond_order": 0.2}]}, {"point": "the products' complex", "molecules": "SiH₄O₄ + HF + H₃O⁺ + 3 H₂O", "energy_without_thermal_terms_by_ωB97M-V_kJ_per_mol": -9.8, "centre": "Si2", "centre's_charge": 1.96, "centre's_neighbours": [{"atoms": "Si2–F5", "group": "FH, which leaves", "length_ang": 3.727, "bond_order": 0, "charge": -0.57, "hydrogen_bonds_accepted": 2}, {"atoms": "Si2–O1", "group": "OH", "length_ang": 1.628, "bond_order": 0.77, "charge": -0.91, "hydrogen_bonds_accepted": 0}, {"atoms": "Si2–O3", "group": "OH", "length_ang": 1.645, "bond_order": 0.72, "charge": -0.88, "hydrogen_bonds_accepted": 1}, {"atoms": "Si2–O4", "group": "OH", "length_ang": 1.619, "bond_order": 0.79, "charge": -0.93, "hydrogen_bonds_accepted": 0}, {"atoms": "Si2–O10", "group": "OH", "length_ang": 1.652, "bond_order": 0.7, "charge": -0.87, "hydrogen_bonds_accepted": 1}]}], "barrier": {"range_over_the_methods_kJ_per_mol": 25.5, "that_range_as_percent_of_ωB97M-V's_barrier": 28, "by_ωB97M-V_it_runs": "from the separate reactants to saddle 2", "its_parts_by_ωB97M-V_kJ_per_mol": {"energy_in_a_vacuum": 38.1, "the_continuum": -14.4, "zero_point_energy": 9.0, "thermal_enthalpy": -6.3, "minus_T_times_entropy": 63.7}, "the_same_rise_by_the_structures'_B3LYP-D4_kJ_per_mol": 84.3}, "rates": [{"celsius": 25, "barrier_by_ωB97M-V_kJ_per_mol": 90.1, "log10_of_the_rate_per_second_with_1_mol_per_L_of_etchant": {"ωB97M-V": -3.0, "PBE0-D3(BJ)": -2.5, "r²SCAN-D4": -1.1, "LC-ωPBE-D3(BJ)": -2.8, "CCSD(T)": -5.6, "ωB97M-V in C-PCM": -5.4}, "log10_of_the_dilute_rate_constant_from_the_separate_reactants_by_ωB97M-V_L_per_mol_s": -3.0}, {"celsius": 80, "barrier_by_ωB97M-V_kJ_per_mol": 102.0, "log10_of_the_rate_per_second_with_1_mol_per_L_of_etchant": {"ωB97M-V": -2.2, "PBE0-D3(BJ)": -1.8, "r²SCAN-D4": -0.6, "LC-ωPBE-D3(BJ)": -2.1, "CCSD(T)": -4.4, "ωB97M-V in C-PCM": -4.3}}, {"celsius": 160, "barrier_by_ωB97M-V_kJ_per_mol": 119.4, "log10_of_the_rate_per_second_with_1_mol_per_L_of_etchant": {"ωB97M-V": -1.4, "PBE0-D3(BJ)": -1.1, "r²SCAN-D4": -0.1, "LC-ωPBE-D3(BJ)": -1.3, "CCSD(T)": -3.2, "ωB97M-V in C-PCM": -3.1}}], "another_path": {"mechanism": "associative: the centre takes a new group, and the bond breaks afterwards", "points": ["the reactants' complex", {"point": "saddle 3", "what": "Between the two ends of its descents, Si2–O10 forms and H16 moves from O6 to O4.", "unstable_mode_per_cm": "364i", "that_mode_mostly_changes": ["O6–H16", "O4–H16"], "free_energy_at_25_C_kJ_per_mol": {"ωB97M-V": 53.9, "PBE0-D3(BJ)": 53.9, "r²SCAN-D4": 48.1, "LC-ωPBE-D3(BJ)": 53.9, "CCSD(T)": 59.2, "ωB97M-V in C-PCM": 57.4}, "energy_without_thermal_terms_by_ωB97M-V_kJ_per_mol": -3.7, "centre": "Si2", "centre's_charge": 1.96, "centre's_neighbours": [{"atoms": "Si2–F5", "group": "F, which leaves", "length_ang": 1.656, "bond_order": 0.55, "charge": -0.63, "hydrogen_bonds_accepted": 0}, {"atoms": "Si2–O1", "group": "OH", "length_ang": 1.646, "bond_order": 0.75, "charge": -0.91, "hydrogen_bonds_accepted": 0, "angle_from_the_leaving_atom": 93}, {"atoms": "Si2–O3", "group": "OH", "length_ang": 1.639, "bond_order": 0.76, "charge": -0.92, "hydrogen_bonds_accepted": 0, "angle_from_the_leaving_atom": 95}, {"atoms": "Si2–O4", "group": "OH₂", "length_ang": 1.695, "bond_order": 0.6, "charge": -0.78, "hydrogen_bonds_accepted": 0, "angle_from_the_leaving_atom": 93}, {"atoms": "Si2–O10", "group": "OH₂", "length_ang": 2.023, "bond_order": 0.33, "charge": -0.71, "hydrogen_bonds_accepted": 0, "angle_from_the_leaving_atom": 177}], "other_changing_bonds": [{"atoms": "O4–H16", "length_ang": 1.161, "bond_order": 0.45}, {"atoms": "O6–H16", "length_ang": 1.254, "bond_order": 0.37}]}, {"point": "intermediate 2", "what": "an adduct", "molecules": "SiH₆O₄F⁺ + 4 H₂O", "free_energy_at_25_C_kJ_per_mol": {"ωB97M-V": 47.3, "PBE0-D3(BJ)": 50.1, "r²SCAN-D4": 43.7, "LC-ωPBE-D3(BJ)": 47.9, "CCSD(T)": 52.3, "ωB97M-V in C-PCM": 53.1}, "energy_without_thermal_terms_by_ωB97M-V_kJ_per_mol": -19.2, "centre": "Si2", "centre's_charge": 1.95, "centre's_neighbours": [{"atoms": "Si2–F5", "group": "F, which leaves", "length_ang": 1.683, "bond_order": 0.53, "charge": -0.64, "hydrogen_bonds_accepted": 0}, {"atoms": "Si2–O1", "group": "OH", "length_ang": 1.652, "bond_order": 0.74, "charge": -0.92, "hydrogen_bonds_accepted": 0, "angle_from_the_leaving_atom": 95}, {"atoms": "Si2–O3", "group": "OH", "length_ang": 1.652, "bond_order": 0.74, "charge": -0.92, "hydrogen_bonds_accepted": 0, "angle_from_the_leaving_atom": 95}, {"atoms": "Si2–O4", "group": "OH₂", "length_ang": 1.723, "bond_order": 0.56, "charge": -0.74, "hydrogen_bonds_accepted": 0, "angle_from_the_leaving_atom": 89}, {"atoms": "Si2–O6", "group": "OH₂", "length_ang": 1.852, "bond_order": 0.42, "charge": -0.71, "hydrogen_bonds_accepted": 0, "angle_from_the_leaving_atom": 177}]}, {"point": "saddle 4", "what": "Between the two ends of its descents, Si2–F5 breaks, H12 moves from O3 to O8, H14 moves from O4 to O6 and H20 moves from O8 to F5.", "unstable_mode_per_cm": "261i", "that_mode_mostly_changes": ["F5–H20", "Si2–F5", "O8–H20"], "free_energy_at_25_C_kJ_per_mol": {"ωB97M-V": 91.2, "PBE0-D3(BJ)": 91.3, "r²SCAN-D4": 83.9, "LC-ωPBE-D3(BJ)": 91.0, "CCSD(T)": 102.2, "ωB97M-V in C-PCM": 93.3}, "energy_without_thermal_terms_by_ωB97M-V_kJ_per_mol": 39.1, "centre": "Si2", "centre's_charge": 1.93, "centre's_neighbours": [{"atoms": "Si2–F5", "group": "F, which leaves", "length_ang": 2.18, "bond_order": 0.22, "charge": -0.57, "hydrogen_bonds_accepted": 1}, {"atoms": "Si2–O1", "group": "OH", "length_ang": 1.635, "bond_order": 0.76, "charge": -0.91, "hydrogen_bonds_accepted": 0, "angle_from_the_leaving_atom": 83}, {"atoms": "Si2–O3", "group": "OH", "length_ang": 1.639, "bond_order": 0.75, "charge": -0.91, "hydrogen_bonds_accepted": 1, "angle_from_the_leaving_atom": 83}, {"atoms": "Si2–O4", "group": "OH₂", "length_ang": 1.743, "bond_order": 0.53, "charge": -0.74, "hydrogen_bonds_accepted": 0, "angle_from_the_leaving_atom": 175}, {"atoms": "Si2–O7", "group": "OH", "length_ang": 1.637, "bond_order": 0.76, "charge": -0.91, "hydrogen_bonds_accepted": 0, "angle_from_the_leaving_atom": 83}], "other_changing_bonds": [{"atoms": "O4–H14", "length_ang": 1.042, "bond_order": 0.61}, {"atoms": "F5–H20", "length_ang": 1.178, "bond_order": 0.37}, {"atoms": "O6–H14", "length_ang": 1.481, "bond_order": 0.21}, {"atoms": "O8–H20", "length_ang": 1.173, "bond_order": 0.45}], "other_imaginary_modes_counted_as_real_per_cm": ["47i"]}, "the products' complex"], "barrier_at_25_C_kJ_per_mol": {"ωB97M-V": 91.2, "PBE0-D3(BJ)": 91.3, "r²SCAN-D4": 83.9, "LC-ωPBE-D3(BJ)": 91.0, "CCSD(T)": 102.2, "ωB97M-V in C-PCM": 93.3}}, "net_reaction": {"about": "That bond's reaction with the neutral reagent, between separate molecules in the continuum with no explicit water, each at 1 mol/L but for water, which is pure. Against eight measured equilibria, ωB97M-V's net reactions are 28 kJ/mol (109%) too favourable for the four in which HF replaces a borate's OH, and 6 (47%) off on average for the rest. Against the NBS tables (Wagman et al., J. Phys. Chem. Ref. Data 11, Suppl. 2, 1982), ωB97M-V in SMD hydrates a lone HF 14 kJ/mol (43%) too weakly, and a water 4 kJ/mol (16%) too strongly, which by itself makes the side with HF too high.", "smiles": "O + O[Si](O)(O)F >> F + O[Si](O)(O)O", "free_energy_at_25_C_kJ_per_mol": {"ωB97M-V": 34.2, "PBE0-D3(BJ)": 32.8, "r²SCAN-D4": 36.2, "LC-ωPBE-D3(BJ)": 33.0, "CCSD(T)": 35.1, "ωB97M-V in C-PCM": 31.8}, "energy_without_thermal_terms_by_ωB97M-V_kJ_per_mol": 40.0}, "other_saddles_or_held_points": {"about": "These are the structures' own B3LYP-D4 energies, with no thermal terms, above the reactants' complex. None is on the paths above.", "list": [{"between": ["intermediate 1", "an adduct"], "is_a_saddle": true, "energy_kJ_per_mol": 62.1, "changing_bonds_ang": ["O–H 1.19", "O–H 1.22"]}, {"between": ["the products' complex", "an adduct"], "is_a_saddle": true, "energy_kJ_per_mol": 76.9, "changing_bonds_ang": ["Si–F 2.11", "F–H 1.31", "O–H 1.08"]}]}, "starts_in_the_search": 9258, "series": ["Si–F, with OH or F on the centre, in which what changes is the number of F groups on the centre", "Si–F, with OH or OSiH₃ on the centre, in which what changes is the number of OSiH₃ groups on the centre", "Si(OH)₃–F with each etchant"], "structures_ang": {"the separate cluster": ["O -1.087 -1.129 0.441", "Si -0.142 0.113 -0.001", "O 1.451 -0.195 -0.054", "O -0.678 0.520 -1.471", "F -0.366 1.325 1.038", "H -0.945 -1.585 1.284", "H 1.980 -0.239 0.757", "H -0.212 1.190 -1.994"], "the reactants' complex": ["O 0.310 2.165 -0.406", "Si -0.510 1.297 -1.503", "O -1.614 0.312 -0.819", "O 0.418 0.464 -2.535", "F -1.277 2.363 -2.433", "O 1.233 -1.408 0.826", "O -2.313 0.724 1.758", "O 2.576 -0.712 -1.322", "O -0.919 -2.279 -0.199", "O 0.411 0.781 1.941", "H 0.445 1.773 0.491", "H -1.962 0.519 0.089", "H 1.214 0.005 -2.173", "H 0.947 -0.559 1.313", "H 1.813 -1.134 0.045", "H 0.372 -1.822 0.416", "H -2.790 1.538 1.990", "H -2.831 0.003 2.151", "H 3.304 -0.081 -1.189", "H 2.975 -1.474 -1.775", "H -0.777 -2.860 -0.963", "H -1.268 -1.432 -0.564", "H -0.567 0.744 2.084", "H 0.810 1.073 2.776"], "saddle 1": ["O 0.527 -0.651 -1.506", "Si 1.305 -1.790 -0.607", "O 0.465 -3.118 -0.196", "O 2.236 -1.095 0.547", "F 2.362 -2.433 -1.653", "O -2.873 -0.295 -0.122", "O -0.438 -0.918 1.078", "O -2.064 2.317 -0.117", "O 0.358 1.884 -0.723", "O 1.828 1.542 1.332", "H 0.624 -0.710 -2.471", "H -0.192 -2.991 0.507", "H 3.167 -1.367 0.595", "H -2.987 -0.653 -1.018", "H -3.674 -0.556 0.360", "H -0.152 -0.120 1.548", "H 0.947 1.848 0.124", "H -1.301 -0.684 0.668", "H -2.173 2.678 0.777", "H -2.459 1.409 -0.087", "H -0.624 2.088 -0.443", "H 0.375 0.949 -1.083", "H 2.093 0.613 1.142", "H 2.652 2.054 1.348"], "intermediate 1": ["O -0.229 0.979 0.674", "Si -1.187 -0.289 1.669", "O -0.093 0.026 2.876", "O -2.509 0.673 1.386", "F -2.054 -1.433 2.579", "O -1.118 1.498 -1.831", "O 2.297 -0.671 -1.992", "O -0.212 -0.981 -1.956", "O -0.770 -1.433 0.502", "O 2.394 0.603 0.443", "H -0.580 1.240 -0.218", "H -0.216 -0.509 3.673", "H -3.338 0.325 1.745", "H 0.761 0.851 0.595", "H -0.673 2.201 -2.332", "H -2.070 1.655 -1.944", "H 2.466 -0.249 -1.115", "H 2.797 -1.503 -1.990", "H -0.582 -0.057 -2.084", "H 0.826 -0.894 -2.008", "H -1.119 -2.324 0.665", "H -0.434 -1.210 -0.981", "H 2.907 1.428 0.463", "H 2.738 0.073 1.182"], "saddle 2": ["O 3.136 -0.808 -0.150", "Si 1.629 -0.213 0.092", "O 0.756 -0.683 1.398", "O 2.004 1.324 0.698", "F 1.042 -2.248 -0.659", "O 0.061 2.870 1.212", "O -1.300 -2.576 -0.928", "O 0.785 0.252 -1.260", "O -1.384 1.745 -0.549", "O -2.600 -0.669 0.163", "H 3.168 -1.697 -0.534", "H 0.363 -1.566 1.345", "H 2.681 1.828 0.221", "H 0.899 2.262 1.072", "H -0.275 2.725 2.115", "H -0.641 2.512 0.538", "H -0.217 -2.452 -0.795", "H -1.578 -3.406 -0.503", "H 0.526 -0.469 -1.854", "H -2.561 -0.722 1.131", "H -0.638 1.273 -1.000", "H -1.813 2.300 -1.221", "H -1.809 -1.801 -0.467", "H -2.235 0.218 -0.065"], "the products' complex": ["O -0.819 2.062 3.072", "Si -0.450 1.170 1.760", "O 0.731 1.833 0.827", "O -1.869 1.005 0.999", "F -1.948 -0.343 -1.299", "O 1.839 0.324 -1.190", "O -0.783 -2.735 -0.835", "O 1.295 -1.782 0.228", "O -0.294 0.442 -2.774", "O 0.256 -0.272 2.151", "H -0.117 2.306 3.694", "H 0.602 2.736 0.497", "H -1.914 0.503 0.150", "H 1.600 0.971 -0.483", "H 2.738 0.543 -1.484", "H 0.569 0.442 -2.264", "H -1.338 -1.935 -0.988", "H -1.289 -3.298 -0.227", "H 1.611 -1.052 -0.403", "H 0.449 -2.221 -0.208", "H -1.175 0.057 -2.013", "H -0.462 1.362 -3.039", "H -0.191 -0.841 2.799", "H 0.956 -1.279 1.028"], "saddle 3": ["O 0.219 1.006 3.109", "Si 0.754 0.486 1.641", "O 1.701 1.393 0.658", "O 0.034 -0.894 0.970", "F 2.006 -0.374 2.298", "O -1.530 -1.051 -0.863", "O 0.036 2.322 -1.427", "O -0.450 0.132 -3.009", "O 0.981 -3.276 1.275", "O -0.836 1.467 0.862", "H -0.528 1.621 3.105", "H 1.300 1.886 -0.084", "H 1.914 -3.353 1.014", "H -1.133 -0.661 -1.693", "H -1.707 -1.988 -1.051", "H -0.720 -0.958 0.089", "H -0.119 1.634 -2.118", "H -0.204 3.177 -1.816", "H -1.052 0.221 -3.766", "H 0.343 -0.303 -3.363", "H 0.456 -1.807 1.129", "H 0.957 -3.573 2.199", "H -1.716 1.058 0.904", "H -0.704 1.833 -0.065"], "intermediate 2": ["O -1.000 -2.290 0.882", "Si -1.353 -0.813 0.231", "O -2.473 0.236 0.843", "O -0.297 -0.215 -0.991", "F -2.364 -1.421 -0.969", "O -0.185 -0.114 1.487", "O -0.697 -0.543 -3.489", "O 1.833 1.010 -0.554", "O 0.332 2.475 1.342", "O 2.325 -0.955 1.405", "H -1.409 -3.042 0.428", "H -3.324 0.233 0.382", "H -0.488 -0.346 -1.993", "H 2.276 0.386 0.063", "H 0.736 -0.510 1.532", "H -0.065 0.883 1.503", "H -0.027 -0.069 -4.009", "H -1.548 -0.181 -3.787", "H 1.514 1.732 0.030", "H 0.612 0.309 -0.828", "H 0.658 2.913 2.145", "H -0.392 3.036 1.019", "H 2.474 -1.872 1.121", "H 2.860 -0.843 2.207"], "saddle 4": ["O 2.335 -0.157 0.612", "Si 0.890 0.588 0.444", "O 0.087 0.384 -0.971", "O 0.053 -0.527 1.491", "F 2.062 2.011 -0.719", "O -2.462 -0.492 1.625", "O 0.511 1.912 1.330", "O 1.128 1.942 -2.860", "O -2.332 -0.851 -1.086", "O 0.727 -2.975 1.716", "H 3.073 0.233 0.120", "H 0.440 1.301 -2.552", "H 0.354 -1.509 1.563", "H -0.981 -0.474 1.608", "H -2.840 0.364 1.882", "H -2.638 -0.587 0.658", "H 0.801 2.761 0.965", "H -0.770 -0.113 -0.989", "H 0.663 2.762 -3.108", "H 1.664 2.076 -1.826", "H -2.328 -1.787 -1.348", "H -2.929 -0.414 -1.716", "H 1.500 -3.084 2.294", "H 0.992 -3.364 0.866"]}, "run_times": ["search by a learned potential (OrbMol-v2) plus a model of solvation (24 atoms): 946 s on 32 vCPUs (AMD EPYC).", "convergence of saddles, with the descents to their ends, by B3LYP-D4 in C-PCM water, in PySCF, 6 runs (24 atoms): 350 to 536 s each on 8 vCPUs (AMD EPYC, Intel Xeon).", "relaxation of the lowest candidates by B3LYP-D4 in C-PCM water, in PySCF, 4 runs (24 atoms): 231 to 410 s each on 8 vCPUs (AMD EPYC).", "vibrations by B3LYP-D4 in C-PCM water, in PySCF, 8 runs (24 atoms): 464 to 636 s each on 16 vCPUs (AMD EPYC, Intel Xeon).", "def2-TZVPD single points in PySCF, in four functionals in SMD water, and in ωB97M-V also in C-PCM and a vacuum, 15 runs (2 to 24 atoms): 11 to 960 s each on 4 vCPUs (AMD EPYC, Intel Xeon).", "search by a learned potential (OrbMol-v2) plus a model of solvation, 4 runs (2 to 9 atoms): 10 to 208 s each on 4 vCPUs (AMD EPYC).", "relaxation of the lowest candidates by B3LYP-D4 in C-PCM water, in PySCF, 5 runs (2 to 16 atoms): 12 to 140 s each on 4 vCPUs (AMD EPYC).", "vibrations by B3LYP-D4 in C-PCM water, in PySCF, 5 runs (2 to 16 atoms): 7 to 362 s each on 4 vCPUs (AMD EPYC).", "search by a learned potential (OrbMol-v2) plus a model of solvation (16 atoms): 562 s on 16 vCPUs (AMD EPYC)."]}